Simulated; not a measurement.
{"formula": "GeO2", "space_group": "P1", "property": "refractive index and optical absorption", "method": {"name": "r²SCAN by independent particles, moved to HSE06's gap, without excitons, local fields, phonons or spin–orbit coupling", "program": "dft", "known_error": "In our tests on 54 crystals with direct gaps over 1.2 eV, it missed the refractive index measured below the gap by 3% on average, while Abbe numbers were about a quarter too high, and absorption near the edge was often only half the measured."}, "notes": ["The remaining notes are on the crystal's structure and ground state.", "The gap in r²SCAN is typically 20 to 30% too narrow, by our tests."], "caution": "The crystal's structure or ground state is in some doubt; see the notes after the results.", "structure": {"cell": {"a": 5.34, "b": 5.547, "c": 7.365, "alpha": 71.56, "beta": 73.22, "gamma": 84.91}, "sites": [["Ge", "1a", 0, 0, 0], ["Ge", "1a", 0.0706, 0.9195, 0.4521], ["Ge", "1a", 0.4875, -0.0197, 0.6488], ["Ge", "1a", 0.7996, 0.558, 0.8516], ["O", "1a", 0.036, 0.6117, 0.6213], ["O", "1a", 0.0895, 0.9037, 0.2198], ["O", "1a", 0.2777, 0.1312, 0.8077], ["O", "1a", 0.3721, 0.0295, 0.4407], ["O", "1a", 0.5019, 0.6622, 0.7961], ["O", "1a", 0.7657, 0.2407, 0.9926], ["O", "1a", 0.8086, 0.1023, 0.551], ["O", "1a", 0.8689, 0.7275, -0.0047]], "relaxed_in": "r²SCAN", "starting_structure": "a calculated one from the Open Quantum Materials Database"}, "values": {"refractive_index_at_long_wavelengths": 1.58, "electronic_permittivity": 2.5, "refractive_index_at_589_nm": 1.6, "refractive_index_at_589_nm_by_polarisation": {"at 24° from b": 1.59, "at 21° from a": 1.6, "at 49° from c": 1.61}, "birefringence_at_long_wavelengths": 0.019, "birefringence_at_589_nm": 0.02, "abbe_number": 50, "onset_of_direct_absorption_at_1_per_μm_eV": 5.78, "onset_above_band_gap_eV": 0.48, "onset_of_direct_absorption_at_10_per_μm_eV": 6.3, "direct_absorption_at_589_nm_per_μm": 0, "efficiency_of_an_ideal_solar_cell_0.5_μm_thick_by_direct_absorption_percent": 0.0}, "measured": ["Measured on GeO2 (P42/mnm): electronic permittivity 4.4 (along c).", "Measured on GeO2 (P42/mnm): electronic permittivity 4.1 (in the basal plane).", "Measured on GeO2 (amorphous): refractive index 1.607 (at 589 nm).", "Measured on GeO2 (hexagonal, P3121): size of the birefringence 0.04."], "ground_state": {"method": "r²SCAN", "program": "dft", "energy_above_hull_meV_per_atom": 132, "magnetic_order": "none"}, "notes_on_the_results": {"notes": ["Every transition is moved up by 1.23 eV, which makes the least direct gap 5.30 eV, as in HSE06. That is also its band gap.", "The transition across r²SCAN's least direct gap, at Γ, is weak: its Kane energy 2|p|²/m is 0.21 eV, as a mean over polarisations. The first transition at that point whose mean Kane energy is 1 eV or more lies 0.68 eV higher.", "Direct absorption that is under 1 per μm, but can still matter in a thick piece, begins at the least direct gap of 5.30 eV.", "Some polarisation reaches 1 per μm at 5.50 eV, and at 6.05 eV all of them do, a spread of 0.55 eV. The first polarisation lies at 34° from a and the last at 28° from c, 87° apart.", "Up to 12 eV, the mean ε₂, smoothed by 0.1 eV, has a peak of 1.5 at 7.4 eV.", "The onsets share the error of HSE06's gap. In our tests on crystals other than halides to which it gave 4 to 6 eV, HSE06 missed 14 measured band gaps by 0.4 eV on average, nearly always too narrow, and 28 edges of absorption by as much, either way.", "The remaining notes are on the crystal's structure and ground state.", "The crystal's relaxation moved far from the starting structure.", "The crystal lies 132 meV per atom above another structure of this formula, one from the Materials Project in space group P4_2/mnm."]}, "run_times": {"this_property": ["HSE06 single point with band energies (12 atoms, 36 k-points, bands at 6 k-points): 22 s on 16 vCPUs (Intel Xeon).", "r²SCAN single point with independent-particle optics (12 atoms, 100 k-points, 50-point k-mesh for the optics, 93 bands, k·p interpolation between the k-points): 79 s on 4 vCPUs (Intel Xeon).", "r²SCAN single point with independent-particle optics (12 atoms, 100 k-points, 1 k-point for the optics, 23 empty bands): 50 s on 4 vCPUs (Intel Xeon).", "Together these used 14 vCPU-minutes."]}}